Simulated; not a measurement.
{"series": "Wet etching by H₃PO₄, with 6 further water molecules: Si–OSiH₃, with OH or F on the centre", "what_changes": "the number of F groups on the centre", "about": "These values are gathered from the members' own records, and the series may have further members that aren't given here. A pair of members is compared in the methods that have both. The methods disagree on it if two put it in opposite orders, each by more than any stated margin, and it's otherwise too close to tell if one is within that margin. Signs are counted likewise. A percentage is null where the mean size is within the margin. Agreement between methods doesn't show that they're right.", "quantities": [{"quantity": "the free-energy barrier at 25 °C, in kJ/mol, as the largest rise from the separate reactants, their complex or an intermediate", "methods_and_checks": ["Each cluster is a free molecule, whose name gives the bond that breaks after a dash, or as atoms 1 and 2 of its SMILES, and one step's rate isn't a film's etch rate. The functionals' values are def2-TZVPD single points by PySCF 2.15.1, in SMD water unless another continuum is named, on B3LYP-D4's structures, which a learned potential proposed, and with B3LYP-D4's vibrations. Any CCSD(T) is Psi4 1.11's DLPNO, with MP2's correction to the basis limit and ωB97M-V's solvation. The separate reactants are the cluster alone, and the etchant with its waters, each at 1 mol/L but for water, which is pure. Every method's barrier is along the path whose top is the lowest found by ωB97M-V, though it may start from a minimum beside that path, and every method's highest free energy is on that same path, which needn't be the lowest by the other methods. These calculations missed their check against measurements. ωB97M-V's barriers are 13 kJ/mol (17%) off on average for molecules in water, and order 49 of 53 clearly different pairs rightly, but its differences are about as far off as the measured ones are large. Against films' etch rates it's 27 kJ/mol (30%) off for Si, Ge and their compounds, and 44 (54%) too low for metals' oxides. It orders only 24 of 35 clear pairs of films rightly, and wrongly makes nitride faster than silica in dilute HF, and Ge slower than Si in H₂O₂."], "members": [{"member": "Si(OH)₃–OSiH₃", "note": "Associative. Its record lists a doubt.", "ωB97M-V": 65.3, "PBE0-D3(BJ)": 72.2, "r²SCAN-D4": 67.4, "LC-ωPBE-D3(BJ)": 70.9, "ωB97M-V in C-PCM": 72.8}, {"member": "Si(OH)₂F–OSiH₃", "note": "Associative.", "ωB97M-V": 63.0, "PBE0-D3(BJ)": 60.8, "r²SCAN-D4": 55.9, "LC-ωPBE-D3(BJ)": 62.5, "ωB97M-V in C-PCM": 71.7}, {"member": "Si(OH)F₂–OSiH₃", "note": "Associative.", "ωB97M-V": 57.3, "PBE0-D3(BJ)": 52.0, "r²SCAN-D4": 48.5, "LC-ωPBE-D3(BJ)": 53.6, "ωB97M-V in C-PCM": 71.6}, {"member": "SiF₃–OSiH₃", "note": "Associative.", "ωB97M-V": 42.6, "PBE0-D3(BJ)": 48.0, "r²SCAN-D4": 39.2, "LC-ωPBE-D3(BJ)": 46.9, "ωB97M-V in C-PCM": 58.5}], "agreement": {"margin": 4.0, "all methods": {"on_each_member's_sign": {"agree": 4, "disagree": 0}, "on_each_pair's_order": {"agree": 2, "disagree": 0, "too_close_to_tell": 4}}, "PBE0-D3(BJ) against ωB97M-V": {"on_each_member's_sign": {"agree": 4, "disagree": 0}, "on_each_pair's_order": {"agree": 4, "disagree": 0, "too_close_to_tell": 2}, "mean_difference": 1.2, "mean_absolute_difference_as_percent_of_the_mean_size": 8.7, "mean_absolute_difference_in_changes_between_members_as_percent_of_their_mean_size": 59.9}, "r²SCAN-D4 against ωB97M-V": {"on_each_member's_sign": {"agree": 4, "disagree": 0}, "on_each_pair's_order": {"agree": 5, "disagree": 0, "too_close_to_tell": 1}, "mean_difference": -4.3, "mean_absolute_difference_as_percent_of_the_mean_size": 9.4, "mean_absolute_difference_in_changes_between_members_as_percent_of_their_mean_size": 49.3}, "LC-ωPBE-D3(BJ) against ωB97M-V": {"on_each_member's_sign": {"agree": 4, "disagree": 0}, "on_each_pair's_order": {"agree": 5, "disagree": 0, "too_close_to_tell": 1}, "mean_difference": 1.43, "mean_absolute_difference_as_percent_of_the_mean_size": 6.2, "mean_absolute_difference_in_changes_between_members_as_percent_of_their_mean_size": 44.3}, "ωB97M-V in C-PCM against ωB97M-V": {"on_each_member's_sign": {"agree": 4, "disagree": 0}, "on_each_pair's_order": {"agree": 3, "disagree": 0, "too_close_to_tell": 3}, "mean_difference": 11.6, "mean_absolute_difference_as_percent_of_the_mean_size": 20.3, "mean_absolute_difference_in_changes_between_members_as_percent_of_their_mean_size": 41.7}}}, {"quantity": "the path's highest free energy above the separate reactants at 25 °C, in kJ/mol", "methods_and_checks": ["Each cluster is a free molecule, whose name gives the bond that breaks after a dash, or as atoms 1 and 2 of its SMILES, and one step's rate isn't a film's etch rate. The functionals' values are def2-TZVPD single points by PySCF 2.15.1, in SMD water unless another continuum is named, on B3LYP-D4's structures, which a learned potential proposed, and with B3LYP-D4's vibrations. Any CCSD(T) is Psi4 1.11's DLPNO, with MP2's correction to the basis limit and ωB97M-V's solvation. The separate reactants are the cluster alone, and the etchant with its waters, each at 1 mol/L but for water, which is pure. Every method's barrier is along the path whose top is the lowest found by ωB97M-V, though it may start from a minimum beside that path, and every method's highest free energy is on that same path, which needn't be the lowest by the other methods. These calculations missed their check against measurements. ωB97M-V's barriers are 13 kJ/mol (17%) off on average for molecules in water, and order 49 of 53 clearly different pairs rightly, but its differences are about as far off as the measured ones are large. Against films' etch rates it's 27 kJ/mol (30%) off for Si, Ge and their compounds, and 44 (54%) too low for metals' oxides. It orders only 24 of 35 clear pairs of films rightly, and wrongly makes nitride faster than silica in dilute HF, and Ge slower than Si in H₂O₂."], "members": [{"member": "Si(OH)₃–OSiH₃", "ωB97M-V": 65.3, "PBE0-D3(BJ)": 72.2, "r²SCAN-D4": 67.4, "LC-ωPBE-D3(BJ)": 70.9, "ωB97M-V in C-PCM": 72.8}, {"member": "Si(OH)₂F–OSiH₃", "ωB97M-V": 63.0, "PBE0-D3(BJ)": 60.8, "r²SCAN-D4": 55.9, "LC-ωPBE-D3(BJ)": 62.5, "ωB97M-V in C-PCM": 71.7}, {"member": "Si(OH)F₂–OSiH₃", "ωB97M-V": 57.3, "PBE0-D3(BJ)": 52.0, "r²SCAN-D4": 48.5, "LC-ωPBE-D3(BJ)": 53.6, "ωB97M-V in C-PCM": 71.6}, {"member": "SiF₃–OSiH₃", "ωB97M-V": 42.2, "PBE0-D3(BJ)": 48.0, "r²SCAN-D4": 37.8, "LC-ωPBE-D3(BJ)": 46.9, "ωB97M-V in C-PCM": 58.5}], "agreement": {"margin": 4.0, "all methods": {"on_each_member's_sign": {"agree": 4, "disagree": 0}, "on_each_pair's_order": {"agree": 2, "disagree": 0, "too_close_to_tell": 4}}, "PBE0-D3(BJ) against ωB97M-V": {"on_each_member's_sign": {"agree": 4, "disagree": 0}, "on_each_pair's_order": {"agree": 4, "disagree": 0, "too_close_to_tell": 2}, "mean_difference": 1.3, "mean_absolute_difference_as_percent_of_the_mean_size": 8.9, "mean_absolute_difference_in_changes_between_members_as_percent_of_their_mean_size": 59.5}, "r²SCAN-D4 against ωB97M-V": {"on_each_member's_sign": {"agree": 4, "disagree": 0}, "on_each_pair's_order": {"agree": 5, "disagree": 0, "too_close_to_tell": 1}, "mean_difference": -4.55, "mean_absolute_difference_as_percent_of_the_mean_size": 9.8, "mean_absolute_difference_in_changes_between_members_as_percent_of_their_mean_size": 47.2}, "LC-ωPBE-D3(BJ) against ωB97M-V": {"on_each_member's_sign": {"agree": 4, "disagree": 0}, "on_each_pair's_order": {"agree": 5, "disagree": 0, "too_close_to_tell": 1}, "mean_difference": 1.53, "mean_absolute_difference_as_percent_of_the_mean_size": 6.4, "mean_absolute_difference_in_changes_between_members_as_percent_of_their_mean_size": 44.1}, "ωB97M-V in C-PCM against ωB97M-V": {"on_each_member's_sign": {"agree": 4, "disagree": 0}, "on_each_pair's_order": {"agree": 3, "disagree": 0, "too_close_to_tell": 3}, "mean_difference": 11.7, "mean_absolute_difference_as_percent_of_the_mean_size": 20.5, "mean_absolute_difference_in_changes_between_members_as_percent_of_their_mean_size": 42.7}}}, {"quantity": "the free energy of the whole reaction with the neutral reagent, between separate molecules with no explicit water at 25 °C, in kJ/mol", "methods_and_checks": ["Each cluster is a free molecule, whose name gives the bond that breaks after a dash, or as atoms 1 and 2 of its SMILES, and one step's rate isn't a film's etch rate. The functionals' values are def2-TZVPD single points by PySCF 2.15.1, in SMD water unless another continuum is named, on B3LYP-D4's structures, which a learned potential proposed, and with B3LYP-D4's vibrations. Any CCSD(T) is Psi4 1.11's DLPNO, with MP2's correction to the basis limit and ωB97M-V's solvation. The separate reactants are the cluster alone, and the etchant with its waters, each at 1 mol/L but for water, which is pure.", "Against eight measured equilibria, ωB97M-V's net reactions are 28 kJ/mol (109%) too favourable for the four in which HF replaces a borate's OH, and 6 (47%) off on average for the rest."], "members": [{"member": "Si(OH)₃–OSiH₃", "ωB97M-V": 12.1, "PBE0-D3(BJ)": 12.0, "r²SCAN-D4": 12.3, "LC-ωPBE-D3(BJ)": 12.2, "CCSD(T)": 12.9, "ωB97M-V in C-PCM": 11.0}, {"member": "Si(OH)₂F–OSiH₃", "ωB97M-V": 17.0, "PBE0-D3(BJ)": 16.9, "r²SCAN-D4": 16.9, "LC-ωPBE-D3(BJ)": 16.7, "CCSD(T)": 17.7, "ωB97M-V in C-PCM": 18.8}, {"member": "Si(OH)F₂–OSiH₃", "ωB97M-V": 23.0, "PBE0-D3(BJ)": 22.6, "r²SCAN-D4": 22.3, "LC-ωPBE-D3(BJ)": 23.1, "CCSD(T)": 23.3, "ωB97M-V in C-PCM": 24.6}, {"member": "SiF₃–OSiH₃", "ωB97M-V": 25.9, "PBE0-D3(BJ)": 25.7, "r²SCAN-D4": 24.9, "LC-ωPBE-D3(BJ)": 26.6, "CCSD(T)": 26.6, "ωB97M-V in C-PCM": 27.4}], "agreement": {"margin": 4.0, "all methods": {"on_each_member's_sign": {"agree": 4, "disagree": 0}, "on_each_pair's_order": {"agree": 5, "disagree": 0, "too_close_to_tell": 1}}, "PBE0-D3(BJ) against ωB97M-V": {"on_each_member's_sign": {"agree": 4, "disagree": 0}, "on_each_pair's_order": {"agree": 5, "disagree": 0, "too_close_to_tell": 1}, "mean_difference": -0.2, "mean_absolute_difference_as_percent_of_the_mean_size": 1.0, "mean_absolute_difference_in_changes_between_members_as_percent_of_their_mean_size": 2.1}, "r²SCAN-D4 against ωB97M-V": {"on_each_member's_sign": {"agree": 4, "disagree": 0}, "on_each_pair's_order": {"agree": 5, "disagree": 0, "too_close_to_tell": 1}, "mean_difference": -0.4, "mean_absolute_difference_as_percent_of_the_mean_size": 2.6, "mean_absolute_difference_in_changes_between_members_as_percent_of_their_mean_size": 8.9}, "LC-ωPBE-D3(BJ) against ωB97M-V": {"on_each_member's_sign": {"agree": 4, "disagree": 0}, "on_each_pair's_order": {"agree": 5, "disagree": 0, "too_close_to_tell": 1}, "mean_difference": 0.15, "mean_absolute_difference_as_percent_of_the_mean_size": 1.5, "mean_absolute_difference_in_changes_between_members_as_percent_of_their_mean_size": 6.3}, "CCSD(T) against ωB97M-V": {"on_each_member's_sign": {"agree": 4, "disagree": 0}, "on_each_pair's_order": {"agree": 5, "disagree": 0, "too_close_to_tell": 1}, "mean_difference": 0.625, "mean_absolute_difference_as_percent_of_the_mean_size": 3.2, "mean_absolute_difference_in_changes_between_members_as_percent_of_their_mean_size": 3.2}, "ωB97M-V in C-PCM against ωB97M-V": {"on_each_member's_sign": {"agree": 4, "disagree": 0}, "on_each_pair's_order": {"agree": 5, "disagree": 0, "too_close_to_tell": 1}, "mean_difference": 0.95, "mean_absolute_difference_as_percent_of_the_mean_size": 7.7, "mean_absolute_difference_in_changes_between_members_as_percent_of_their_mean_size": 18.6}}}]}